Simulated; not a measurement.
{"formula": "NiPtTeO6", "space_group": "P4_2nm", "property": "electric field gradients and quadrupole couplings", "method": {"name": "r²SCAN+U (U = 2.4 eV on Ni)", "program": "our DFT code", "known_error": "In our tests on 74 crystals, none a known magnet or with a U, 83 quadrupole couplings lay typically 10% from the measured ones, but small ones can be far off, and in four salts with nearly degenerate d orbitals Fe's Mössbauer splittings were mostly 1.6 to 3 times too large."}, "notes": ["The gradients are for atoms at rest. Vzz is the tensor's principal value of largest size. A coupling is the size of eQVzz/h, for the isotope's tabulated quadrupole moment Q (Stone, IAEA, INDC(NDS)-0833, 2021). A site's number counts its element's sites in the structure's order.", "Spin–orbit coupling is left out, which can move the gradients at and beside Pt and Te. In our tests it moved some heavy elements' by next to nothing, and Bi's in Bi₂Se₃ by over half.", "The gradient at Ni is less sure than the known error says. In our repeats of gradients over 0.3 × 10²¹ V/m² that passed our other checks, our DFT code's and VASP's sizes differed by over a quarter at 17 of 48 sites of Ni and 12 of 44 of Ir, against 4% of all others.", "The gradients are those of the magnetic state, whose order, uneven filling of the orbitals or slight distortion can give a site a gradient or an asymmetry that the structure's symmetry forbids. Where it makes a site's atoms differ, the largest is given. An NQR line leaves out the hyperfine field of that order, which would split it.", "The remaining notes are on the crystal's structure and ground state.", "In our tests on oxides of divalent Mn or Ni, the gap in r²SCAN with a U was mostly too narrow, by up to 1.8 eV.", "r²SCAN+U can choose the wrong magnetic order, or give one to a crystal that really has none."], "caution": "Some of these results are doubtful; see the notes after them.", "values": {"sites": {"Ni": {"Vzz_1e21_V_per_m2": -0.89, "asymmetry": 0.2, "isotope": "61Ni", "quadrupole_coupling_size_MHz": 3.5, "highest_NQR_line_MHz": 1.76}, "Pt": {"Vzz_1e21_V_per_m2": null}, "Te": {"Vzz_1e21_V_per_m2": -2.62, "asymmetry": 0.84}, "O1": {"Vzz_1e21_V_per_m2": -16.2, "asymmetry": 0.55, "Vzz_axis": "at right angles to c", "isotope": "17O", "quadrupole_coupling_size_MHz": 10.0, "highest_NQR_line_MHz": 2.85}, "O2": {"Vzz_1e21_V_per_m2": -15.6, "asymmetry": 0.83, "Vzz_axis": "at right angles to c", "isotope": "17O", "quadrupole_coupling_size_MHz": 9.67, "highest_NQR_line_MHz": 2.63}, "O3": {"Vzz_1e21_V_per_m2": -14.7, "asymmetry": 0.9, "Vzz_axis": "at right angles to c", "isotope": "17O", "quadrupole_coupling_size_MHz": 9.08, "highest_NQR_line_MHz": 2.44}}}, "structure": {"cell": {"a": 4.589, "c": 9.258}, "sites": [["Ni", "2a", 0, 0, 0], ["Pt", "2a", 0, 0, 0.3331], ["Te", "2a", 0, 0, 0.6684], ["O", "4c", 0.1898, 0.1898, 0.5045], ["O", "4c", 0.192, 0.192, 0.8293], ["O", "4c", 0.1992, 0.1992, 0.1665]], "relaxed_in": "r²SCAN+U (U = 2.4 eV on Ni)", "starting_structure": "a calculated one from the Alexandria database"}, "ground_state": {"method": "r²SCAN+U", "program": "our DFT code", "energy_above_hull_meV_per_atom": 0, "magnetic_order": "antiferromagnetic"}, "notes_on_the_results": {"notes": ["In 10²¹ V/m², Vzz comes out as −5.86 (asymmetry 0.60) at Pt. That isn't given as a value, since it's what is left of large parts that cancel, on which our codes have disagreed.", "By Löwdin's projections, O1's p orbital along the axis of Vzz holds 1.92 electrons, and the two across it 1.55 each on average; O2's p orbital along the axis of Vzz holds 1.92 electrons, and the two across it 1.56 each on average; O3's p orbital along the axis of Vzz holds 1.91 electrons, and the two across it 1.57 each on average. These counts move charge from anions to cations, so they compare only between sites with like neighbours, and to about 0.03 electron. In our tests such counts followed large changes of a gradient, but not always those of about 10%.", "Where the asymmetry is near 1, Vzz's sign and axis say little."]}, "run_times": {"this_property": ["Our DFT code, r²SCAN+U single point with electric field gradients (36 atoms, 96 k-points, spin-polarised): 79 s on 16 vCPUs (AMD EPYC).", "Our DFT code, r²SCAN+U single point (36 atoms, 96 k-points, spin-polarised): 2.2 min on 16 vCPUs (AMD EPYC).", "Together these used 56 vCPU-minutes."]}}